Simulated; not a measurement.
{"formula": "Li6Pd2O7", "space_group": "P-1", "property": "Bader charges", "method": {"name": "r²SCAN, with Bader's analysis of the density", "program": "our DFT code", "known_error": "In our tests on over 100 crystals, our DFT code's and VASP's mean charges of an element differed by 0.01 e in the median, and by about 0.3 e at most, in perchlorates, where our DFT code's match a calculation with all the electrons."}, "notes": ["Sites are numbered by element in the order of the structure's list, and are given only where an element's atoms differ by 0.05 e or more.", "A Bader charge is not an oxidation state: in a salt it's usually smaller, and in an alloy it also counts how the atoms share the space.", "Our own script averages the atoms' charges, and gives any maximum of the density on a bond between two like atoms of a non-metal or metalloid to those atoms.", "The remaining notes are on the crystal's structure and ground state.", "In our tests on compounds of Rh, Ir, Pd, Pt or Au with oxygen or a halogen, the gap in r²SCAN was typically 30 to 50% narrower than HSE06's, which may itself be too wide."], "structure": {"cell": {"a": 5.081, "b": 5.097, "c": 5.812, "alpha": 72.8, "beta": 88.84, "gamma": 79.54}, "sites": [["Li", "2i", 0.1287, 0.2942, 0.6928], ["Li", "2i", 0.137, 0.2702, 0.169], ["Li", "2i", 0.4227, 0.7234, 0.5564], ["Pd", "2i", 0.3694, 0.7526, 0.0649], ["O", "1a", 0, 0, 0], ["O", "2i", 0.237, 0.5199, 0.3639], ["O", "2i", 0.2745, 0.5096, 0.8759], ["O", "2i", 0.4912, 0.9948, 0.2405]], "relaxed_in": "r²SCAN", "starting_structure": "a calculated one from the Open Quantum Materials Database"}, "values": {"mean_charges_e": {"Li": 0.9, "Pd": 1.45, "O": -1.18}, "charges_of_unlike_sites_e": {"O1": -1.23, "O2": -1.29, "O3": -1.1, "O4": -1.13}, "mean_basin_volumes_Å3": {"Li": 3.1, "Pd": 10.7, "O": 14.4}}, "ground_state": {"method": "r²SCAN", "program": "our DFT code", "energy_above_hull_meV_per_atom": 46, "magnetic_order": "none"}, "run_times": {"this_property": ["Our DFT code, r²SCAN single point with Bader charges (15 atoms, 288 k-points): 13 s on 16 vCPUs (Intel Xeon)."]}}